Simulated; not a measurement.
{"formula": "C12H20CoN2O12", "space_group": "P-1", "property": "electric field gradients and quadrupole couplings", "method": {"name": "r²SCAN+U+rVV10 (U = 2.3 eV on Co)", "program": "dft", "known_error": "In our tests on 74 crystals, none a known magnet or with a U, 83 quadrupole couplings lay typically 10% from the measured ones, but small ones can be far off, and in four salts with nearly degenerate d orbitals Fe's Mössbauer splittings were mostly 1.6 to 3 times too large."}, "notes": ["The gradients are for atoms at rest. Vzz is the tensor's principal value of largest size. A coupling is the size of eQVzz/h, for the isotope's tabulated quadrupole moment Q (Stone, IAEA, INDC(NDS)-0833, 2021). A site's number counts its element's sites in the structure's order.", "The gradients are those of the magnetic state, whose order, uneven filling of the orbitals or slight distortion can give a site a gradient or an asymmetry that the structure's symmetry forbids. Where it makes a site's atoms differ, the largest is given. An NQR line leaves out the hyperfine field of that order, which would split it.", "Our tests had no ²H, and no ¹⁴N in a molecule. Where water or a CH₃, NH₃ or NH₄ group turns, a measured coupling is an average, and can be far smaller.", "The remaining notes are on the crystal's structure and ground state.", "In our tests on oxides, the gap in r²SCAN with a U missed measured ones by 0.5 eV on average, and was about as often too wide as too narrow.", "r²SCAN+U+rVV10 can choose the wrong magnetic order, or give one to a crystal that really has none.", "With a U, an order of the d orbitals can distort a crystal far more than it really does."], "caution": "The crystal's structure or ground state is in some doubt; see the notes after the results.", "values": {"sites": {"N": {"Vzz_1e21_V_per_m2": 3.96, "asymmetry": 0.05, "isotope": "14N", "quadrupole_coupling_size_MHz": 1.96, "highest_NQR_line_MHz": 1.49}, "H1": {"Vzz_1e21_V_per_m2": 3.07, "asymmetry": 0.17, "isotope": "2H", "quadrupole_coupling_size_MHz": 0.212, "highest_NQR_line_MHz": 0.168}, "H2": {"Vzz_1e21_V_per_m2": 3.34, "asymmetry": 0.14, "isotope": "2H", "quadrupole_coupling_size_MHz": 0.231, "highest_NQR_line_MHz": 0.181}, "H3": {"Vzz_1e21_V_per_m2": 2.83, "asymmetry": 0.17, "isotope": "2H", "quadrupole_coupling_size_MHz": 0.195, "highest_NQR_line_MHz": 0.155}, "H4": {"Vzz_1e21_V_per_m2": 3.56, "asymmetry": 0.15, "isotope": "2H", "quadrupole_coupling_size_MHz": 0.246, "highest_NQR_line_MHz": 0.194}, "H5": {"Vzz_1e21_V_per_m2": 2.87, "asymmetry": 0.04, "isotope": "2H", "quadrupole_coupling_size_MHz": 0.198, "highest_NQR_line_MHz": 0.151}, "H6": {"Vzz_1e21_V_per_m2": 2.77, "asymmetry": 0.04, "isotope": "2H", "quadrupole_coupling_size_MHz": 0.191, "highest_NQR_line_MHz": 0.145}, "H7": {"Vzz_1e21_V_per_m2": 2.83, "asymmetry": 0.07, "isotope": "2H", "quadrupole_coupling_size_MHz": 0.195, "highest_NQR_line_MHz": 0.15}, "H8": {"Vzz_1e21_V_per_m2": 3.13, "asymmetry": 0.16, "isotope": "2H", "quadrupole_coupling_size_MHz": 0.217, "highest_NQR_line_MHz": 0.171}, "H9": {"Vzz_1e21_V_per_m2": 3.4, "asymmetry": 0.12, "isotope": "2H", "quadrupole_coupling_size_MHz": 0.235, "highest_NQR_line_MHz": 0.184}, "H10": {"Vzz_1e21_V_per_m2": 2.9, "asymmetry": 0.09, "isotope": "2H", "quadrupole_coupling_size_MHz": 0.2, "highest_NQR_line_MHz": 0.155}, "Co": {"Vzz_1e21_V_per_m2": 10.2, "asymmetry": 0.57, "Vzz_axis": "at 60° to its shortest bond (to O)", "isotope": "59Co", "quadrupole_coupling_size_MHz": 103, "highest_NQR_line_MHz": 21.4}, "C1": {"Vzz_1e21_V_per_m2": 3.63, "asymmetry": 0.27}, "C2": {"Vzz_1e21_V_per_m2": 2.6, "asymmetry": 0.32}, "C3": {"Vzz_1e21_V_per_m2": 3.5, "asymmetry": 0.19}, "C4": {"Vzz_1e21_V_per_m2": 3.6, "asymmetry": 0.26}, "C5": {"Vzz_1e21_V_per_m2": -2.93, "asymmetry": 0.09}, "C6": {"Vzz_1e21_V_per_m2": -2.83, "asymmetry": 0.03}, "O1": {"Vzz_1e21_V_per_m2": -13.7, "asymmetry": 0.66, "isotope": "17O", "quadrupole_coupling_size_MHz": 8.46, "highest_NQR_line_MHz": 2.37}, "O2": {"Vzz_1e21_V_per_m2": -14.4, "asymmetry": 0.65, "isotope": "17O", "quadrupole_coupling_size_MHz": 8.93, "highest_NQR_line_MHz": 2.5}, "O3": {"Vzz_1e21_V_per_m2": -12.5, "asymmetry": 0.59, "isotope": "17O", "quadrupole_coupling_size_MHz": 7.71, "highest_NQR_line_MHz": 2.18}, "O4": {"Vzz_1e21_V_per_m2": -12.1, "asymmetry": 0.7, "isotope": "17O", "quadrupole_coupling_size_MHz": 7.51, "highest_NQR_line_MHz": 2.09}, "O5": {"Vzz_1e21_V_per_m2": -12.5, "asymmetry": 0.8, "isotope": "17O", "quadrupole_coupling_size_MHz": 7.73, "highest_NQR_line_MHz": 2.12}, "O6": {"Vzz_1e21_V_per_m2": 25.6, "asymmetry": 0.4, "isotope": "17O", "quadrupole_coupling_size_MHz": 15.9, "highest_NQR_line_MHz": 4.62}}}, "structure": {"cell": {"a": 7.256, "b": 7.52, "c": 7.802, "alpha": 100.21, "beta": 102.99, "gamma": 94.92}, "sites": [["N", "2i", 0.381, 0.2946, 0.7703], ["H", "2i", 0.0428, 0.926, 0.3321], ["H", "2i", 0.0678, 0.3737, 0.1105], ["H", "2i", 0.0821, 0.6786, 0.0816], ["H", "2i", 0.084, 0.9135, 0.6579], ["H", "2i", 0.2199, 0.696, 0.7679], ["H", "2i", 0.2952, 0.2911, 0.3318], ["H", "2i", 0.3292, 0.4871, 0.972], ["H", "2i", 0.3516, 0.1173, 0.0292], ["H", "2i", 0.3738, 0.9544, 0.1281], ["H", "2i", 0.4083, 0.1029, 0.5572], ["Co", "1a", 0, 0, 0], ["C", "2i", 0.1936, 0.6382, 0.4036], ["C", "2i", 0.2511, 0.5139, 0.531], ["C", "2i", 0.2596, 0.5667, 0.713], ["C", "2i", 0.3014, 0.343, 0.4717], ["C", "2i", 0.3205, 0.4545, 0.8298], ["C", "2i", 0.3656, 0.2359, 0.5924], ["O", "2i", 0.0168, 0.727, 0.9766], ["O", "2i", 0.0352, 0.9997, 0.7404], ["O", "2i", 0.1587, 0.7941, 0.4664], ["O", "2i", 0.1873, 0.5787, 0.2399], ["O", "2i", 0.2981, 0.0549, 0.1119], ["O", "2i", 0.4582, 0.1998, 0.8849]], "relaxed_in": "r²SCAN+U+rVV10 (U = 2.3 eV on Co)", "starting_structure": "a measured one from the Crystallography Open Database"}, "ground_state": {"method": "r²SCAN+U+rVV10", "program": "dft", "energy_above_hull_meV_per_atom": 198, "magnetic_order": "antiferromagnetic", "kind_of_order_is_decided_in_this_method": false}, "notes_on_the_results": {"notes": ["By Löwdin's projections, Co's d orbitals hold 7.20 electrons, and dxy + dx²−y² − (dxz + dyz)/2 − dz² is +0.39, with z along the axis of Vzz. These counts move charge from anions to cations, so they compare only between sites with like neighbours, and to about 0.03 electron. A positive imbalance makes Vzz more positive, but uneven p orbitals, which aren't counted, often outweigh it.", "The remaining notes are on the crystal's structure and ground state.", "Its volume ends 6% smaller than in the measured structure from which it began. The calculation leaves out thermal and zero-point expansion.", "The crystal's relaxation began in space group C2/m with 47 atoms in the primitive cell, and didn't keep that symmetry.", "The magnetic order is undecided, since the orders that were compared may have ended in different structures or states.", "The electrons with a U may settle in several states, and this is the lowest that a search found in this cell."]}, "run_times": {"this_property": ["r²SCAN+U+rVV10 single point with electric field gradients (94 atoms, 48 k-points, spin-polarised): 2.2 min on 16 vCPUs (AMD EPYC).", "r²SCAN+U+rVV10 single point (94 atoms, 48 k-points, spin-polarised): 3.2 min on 16 vCPUs (AMD EPYC).", "Together these used 86 vCPU-minutes."]}}